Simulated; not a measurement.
{"film": "amorphous In–Zn oxide (In:Zn = 1:2)", "defect": "one added H", "method": "Plane-wave PAW DFT in VASP 6.6.1, with the potentials In_d, Ga_d_GW, Zn, O and H, at 450 eV, in a periodic amorphous cell of about 72 metal atoms, made self-consistent at the one k-point (¼, ¼, ¼). Each run begins with a rough one in PBEsol, which in a charged cell gives a BRMIX warning, as it starts from neutral atoms. Every run is a single point at a structure that r²SCAN relaxed in our DFT code, in a cell that a learned potential had quenched. A defect's structure is a minimum from a search about one site. It needn't be the lowest there, nor its charge the stable one. The cell has one defect for about 100 O, and a uniform background cancels any charge. Its O are matched to the perfect film's by the least movement, which also names any vacant site, and a distance from the defect is from the nearest of that site and its H. r²SCAN and LAK are meta-GGAs, and HSE06 is a screened hybrid. A shift is a core electron's binding energy, as XPS sees it, less its element's mean in the perfect cell. An initial-state shift has no hole, and is that of the depth of r²SCAN's 1s level, for the metals too. A shift with the hole comes from the cost in total energy of taking an electron from one atom's O 1s, In 3d, Ga 2p or Zn 2p shell and out of the cell, while the valence electrons relax, without spin, and the atoms and the other core electrons are held. That cost less the 1s level's depth is set against its mean over eight O, or two atoms of that metal, drawn at random from the perfect cell, and the difference is added to the initial-state shift. A defect's cell is aligned with the perfect one on the levels of the half of the atoms that lie furthest from the defect. The atoms described are any hydroxyl's O, the nearest metal to any H on metal and, where electrons are trapped, the nearby metal or pair of metals whose spheres gain most s electrons in r²SCAN. Beside an H, those must also match the metals that hold the electrons in our DFT code. If that leaves no O or no metal, the most changed one is added, which is that within 4 Å whose 1s level the defect moves most, up or down. In, Ga and Zn count as bonded to O within 2.65, 2.35 and 2.5 Å, and to H within 2.45, 2.2 and 2.25, and H to O within 1.3.", "film's_making": "The film is modelled by 7 cubic, periodic and stoichiometric cells of 156 atoms, with no surface and no hydrogen of their own. A learned potential cooled each from a melt, at 10 K/ps from 1,900 to 700 K, at no pressure. 1 more of this film's cells was dropped for beginning to crystallise. r²SCAN relaxed the cells to zero pressure, though a cube keeps a shear stress of about 1 GPa, and aged them: it put a vacancy (neutral, and +2) or a proton at each O, or a hydride beside each metal atom, relaxed, undid that and relaxed again, and kept any form that was over 0.04 eV lower with no O–O or metal–metal bond. A wider search can still find lower ones. A sputtered or ALD film isn't made so, and its structure may differ.", "known_errors": "An initial-state shift can have the wrong sign beside a defect: in our first 450 or so defects, r²SCAN's hole added 0.4 to 1.0 eV at a hydroxyl, and took 0.3 to 1.0 eV from a metal with trapped electrons, 0.2 ± 0.1 from a hydride's metal and 0.1 ± 0.2 from an O beside a vacancy. Beside a charged defect that was alone, with no free carriers, the shifts would be roughly 0.2 eV higher for each positive charge and lower for each negative one, which can be 100% of them, and that isn't added. The few drawn atoms leave the zero of the shifts with a hole unsure by about 0.04 eV, or 8% of a shift of 0.5 eV. In five defects' cells, a cutoff of 600 eV or four k-points moved r²SCAN's shifts by at most 0.01 eV, or 2% of their mean size. Between gases, such shifts were within about 5% of those of PySCF with all electrons, though each metal had only two or three gases. No larger cell was tried, and no second code has repeated a film.", "lab_check": "Against hydroxyls' measured O 1s shifts in eight crystalline hydroxides and oxyhydroxides, r²SCAN's were 14% (0.16 eV) off on average, mostly too small, which passes our bar of 25%. LAK's and HSE06's were 12% off. In amorphous InGaZnO₄, ZnGa₂O₄ and ZnAl₂O₄, seven separations of O 1s from a metal's line, less the same in that metal's own oxide, were 92% (0.23 eV) off in r²SCAN, which misses that bar, though the sources themselves scatter by 0.1 to 0.3 eV. The shifts of metal–metal bonds in GaSe and InSe had the right sign and were 33% too small, but are too few for a test. No shift at a vacancy or a hydride was checked.", "series": "XPS shifts: added H atoms in amorphous In–Zn oxide (In:Zn = 1:2)", "cell": {"name": "cell 6, site 135", "atoms_with_no_defect": "In24 Zn48 O84", "side_Å": 12.61, "film's_density_g/cm³": 6.17}, "charge": "−1", "hydrogen_is": "H on metal", "atoms_within_4_Å_of_the_defect_or_described_below,_by_their_numbers_in_this_cell,_xyz_in_Å": "H 156: 0.00 0.00 0.00; Zn 25: -0.06 1.23 1.09; In 1: 1.96 0.50 -0.82; Zn 52: 0.67 -2.03 1.02; O 76: -1.24 -1.54 1.62; O 113: 0.41 0.72 -2.46; O 96: 2.29 -1.18 0.44; O 135: 1.62 2.07 0.48; O 91: -2.75 0.17 -1.04; Zn 41: -2.82 -1.05 0.55; O 106: -1.45 2.60 0.79; O 77: -0.31 0.83 2.98; In 0: -1.64 0.34 -2.81; Zn 35: -1.02 -2.94 -1.35; O 148: -1.01 -1.71 -2.85; Zn 50: -0.40 -1.11 3.33; Zn 47: 1.00 -1.09 -3.28; O 99: 0.52 -3.63 -0.12; O 150: 2.85 -0.66 -2.37; In 21: -3.33 1.92 0.05; Zn 42: -1.04 3.63 -0.81; O 97: -3.45 0.53 1.69; O 80: -2.60 -3.00 -0.20; Zn 34: 1.23 2.42 -2.94", "about_this_form": ["This form came from a search for H on metal, which usually isn't the lowest at this charge: in r²SCAN a hydroxyl beside a metal–metal bond is often lower."], "atoms": [{"line": "O 1s of atom 135", "is": "the most changed O within 4 Å", "neighbours_(and_how_many_O_each_metal_has)": "Zn at 1.86 Å (4 O), Zn at 1.98 Å (3 O), In at 2.07 Å (5 O)", "from_the_defect_Å": 2.67, "in_the_perfect_film": "Zn at 1.88 Å (4 O), Zn at 1.90 Å (4 O), In at 2.07 Å (5 O)", "moved_from_there_Å": 0.11, "initial-state_shift_in_r²SCAN_eV": -0.55, "of_which_the_change_from_the_perfect_film_eV": -0.53, "shift_with_the_hole_eV": {"r²SCAN": -0.54, "LAK": -0.54, "HSE06": -0.58}}, {"line": "Zn 2p of atom 25", "is": "the nearest metal to an H on metal", "neighbours": "O at 1.95, 1.97 and 1.98 Å; H at 1.65 Å; nearest metal In at 2.87 Å", "from_the_defect_Å": 1.64, "in_the_perfect_film": "O at 1.88, 1.92, 1.94 and 2.28 Å; nearest metal Zn at 2.78 Å", "moved_from_there_Å": 1.06, "initial-state_shift_in_r²SCAN_eV": 0.01, "of_which_the_change_from_the_perfect_film_eV": -0.17, "shift_with_the_hole_eV": {"r²SCAN": -0.33, "LAK": -0.4, "HSE06": -0.37}}], "other_atoms_within_4_Å": {"columns": "the atom (and its neighbours), its distance from the defect in Å, its initial-state shift in r²SCAN, and the change in that from the perfect film, in eV", "rows": ["In 1 (5 O and 1 H, was 5 O) 2.18 -0.10 -0.17", "Zn 52 (4 O) 2.36 -0.28 -0.01", "O 76 (Zn4) 2.56 -0.39 -0.13", "O 113 (In2Zn2) 2.59 0.07 -0.24", "O 96 (InZn2) 2.61 -0.48 -0.26", "O 91 (In2Zn2) 2.95 0.31 -0.03", "Zn 41 (5 O) 3.06 -0.09 -0.04", "O 106 (In2Zn2) 3.08 0.12 -0.03", "O 77 (Zn4) 3.11 0.07 -0.09", "In 0 (5 O) 3.27 0.48 -0.01", "Zn 35 (4 O) 3.39 0.23 -0.06", "O 148 (InZn3) 3.47 0.43 -0.07", "Zn 50 (4 O) 3.53 0.00 -0.15", "Zn 47 (5 O) 3.60 -0.16 -0.09", "O 99 (InZn3) 3.66 -0.12 -0.13", "O 150 (In2Zn2) 3.76 -0.08 -0.12", "In 21 (6 O) 3.84 -0.14 -0.03", "Zn 42 (4 O) 3.86 0.06 0.00", "O 97 (In2Zn2) 3.88 -0.27 -0.04", "O 80 (Zn4) 3.98 -0.06 -0.11", "Zn 34 (4 O) 4.00 -0.10 -0.16"]}, "initial-state_shifts_in_r²SCAN_of_the_cell's_84_O": {"mean_change_from_the_perfect_film_of_the_12_within_4_Å_eV": -0.15, "greatest_eV": {"here": 0.53, "at_the_same_sites_in_the_perfect_film": 0.61}, "number_over_+0.8_eV": {"here": 0, "at_the_same_sites_in_the_perfect_film": 0}}, "rough_addition_to_the_shifts_beside_the_defect_if_it_were_alone,_with_no_background_or_free_carriers,_as_a_point_charge_in_the_film's_calculated_static_permittivity_eV": -0.19, "mean_seconds_for_one_hole_on_16_vCPUs,_with_the_last_two_starting_from_r²SCAN's_orbitals": {"the start in PBEsol": 188, "r²SCAN": 320, "LAK": 510, "HSE06": 1848}, "run_times": ["r²SCAN ground state, with core levels and field gradients, in VASP, 2 runs (156 to 157 atoms): 397 to 547 s each on 16 vCPUs (AMD EPYC).", "single points with a core hole in r²SCAN, then LAK, then HSE06, in VASP, 2 runs (157 atoms): 2,720 to 3,014 s each on 16 vCPUs (AMD EPYC, Intel Xeon).", "LAK ground state, with core levels and field gradients, in VASP (157 atoms): 764 s on 16 vCPUs (AMD EPYC).", "HSE06 ground state, with core levels and field gradients, in VASP (157 atoms): 2,374 s on 16 vCPUs (AMD EPYC)."]}